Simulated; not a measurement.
{"formula": "Ag2NiScF7", "space_group": "Imm2", "property": "altermagnetism and spin splitting", "method": {"name": "r²SCAN+U (U = 2.4 eV on Ni)", "program": "dft", "known_error": "Its classing of a given order agreed with a second analysis for all 137 antiferromagnets in our tests, and r²SCAN overstated the largest splitting by 40% in the one metal that we set against photoemission (Yang et al., arXiv:2405.12575)."}, "notes": ["These values belong to the calculated collinear order, which may well not be the real one, and another order would have others.", "A mean splitting is over a k-mesh with points where symmetry allows no splitting, which in our tests made it typically 5% too low, and can hide most of a small one.", "The remaining notes are on the crystal's structure and ground state.", "In our tests on five chlorides and bromides, the gap in r²SCAN with a U was up to 1.5 eV too narrow. We have tested no fluoride, whose gap may be several eV too narrow.", "r²SCAN+U can choose the wrong magnetic order, or give one to a crystal that really has none."], "values": {"is_altermagnet": true, "largest_spin_moment_within_a_sphere_μB": 1.75, "wave_type": "d", "mean_splitting_in_the_top_1_eV_of_filled_states_eV": 0.004, "mean_splitting_in_the_bottom_1_eV_of_empty_states_eV": 0.0, "largest_splitting_in_those_filled_states_eV": 0.034, "is_clearly_below_other_sorts_of_order": false, "best_other_order_less_best_altermagnet_meV_per_magnetic_atom": 0.0}, "structure": {"cell": {"a": 7.432, "b": 10.525, "c": 7.778}, "sites": [["Ag", "4c", 0.2421, 0, 0], ["Ag", "4d", 0, 0.2658, 0.2105], ["Ni", "4c", 0.2481, 0, 0.4618], ["Sc", "4d", 0, 0.2481, 0.7148], ["F", "2a", 0, 0, 0.371], ["F", "2b", 0, 0.5, 0.0482], ["F", "4d", 0, 0.1545, 0.944], ["F", "4d", 0, 0.3487, 0.4907], ["F", "8e", 0.1978, 0.1325, 0.6392], ["F", "8e", 0.1999, 0.3666, 0.7848]], "relaxed_in": "r²SCAN+U (U = 2.4 eV on Ni)", "starting_structure": "a calculated one from the Materials Cloud three-dimensional crystals database, as copied in the data set Massive Atomic Diversity"}, "ground_state": {"method": "r²SCAN+U", "program": "dft", "energy_above_hull_meV_per_atom": 14, "magnetic_order": "antiferromagnetic"}, "notes_on_the_results": {"notes": ["In the calculated order, spins are opposed in all of the Ni–Ni pairs at 3.69 Å and in all at 3.75 Å. The real crystal's pattern can be another.", "It is an altermagnet, of d-wave type. No translation or inversion takes one spin's atoms to the other's, but a twofold rotation does. So the two spins' bands are split, with a sign that changes across two surfaces through Γ. Of the orders that were searched, the best that isn't an altermagnet lies within 0.5 meV per Ni of it, which is too close to rank. That compares the best order of each sort on the structure and k-points of the search's rougher runs, and so leaves out what each gains by relaxing. Some planes of its magnetic atoms lie 6.3 Å apart, and with the spins reversed in every other period across those it would be no altermagnet. With no atom moved, that order lies within 0.5 meV per Ni of it, which is too close to rank. The energy that is given for the best other order counts that one too.", "The splittings leave out spin–orbit coupling, and are between each band and the same band of the other spin at its k-point. The largest splitting found in the top 1 eV of the filled states is 0.034 eV, between −1.01 and −0.98 eV from the valence top, at a point near k = (0.38, 0.17, 0.62). Bands are paired in order of energy, which understates a splitting where they cross. Here k is in the reciprocal axes of the conventional cell."]}, "run_times": {"this_property": ["r²SCAN+U single point, 2 runs (spin-polarised): 15 s (22 atoms, 48 k-points) and 30 s (44 atoms, 24 k-points) on 16 vCPUs (AMD EPYC)."]}}